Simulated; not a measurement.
{"material": "Ru on 3C-SiC(110)", "family": "contacts to silicon carbide", "design": {"semiconductor": "3C-SiC", "face": "(110)", "contact": "Ru"}, "name": "Ru on 3C-SiC(110)", "semiconductor": "3C-SiC", "semiconductor_face": "(110)", "contact": "Ru", "contact_structure": "hcp", "contact_space_group": "P6_3/mmc", "spin": "none, so any magnetic order is left out", "terminating_element": null, "segregated_element": null, "method": "Periodic cells of alternating semiconductor and contact, each with two interfaces and its own orientation of the contact, which takes the strain. The learned potential PET-MAD chose each cell's endings and arrangement. Our DFT code then relaxed all but the semiconductor's middle in r²SCAN (PAW, 480 eV). A barrier joins r²SCAN's Fermi level to the bulk's HSE06 band edges through the electrostatic potential in that middle, with spin–orbit coupling in the valence edge. It and the interface energy are means of the cell's two interfaces. The interface energy is against the bulk semiconductor and the strained contact, whose strain energy is the learned potential's, at the chemical potentials given, which are in the middle of any range that is left free, and against the pure element for any added atoms. That with no reservoir has each cell at the potentials that favour it least, of those that the two crystals allow. A relaxation has settled once its forces are under 0.12 eV/Å and the next step promises under 0.03 eV, or once they are under 0.35 eV/Å and two steps have gained under 0.03 eV.", "check_against_measurements": {"summary": "This method failed its comparison with measurements on such contacts. Against 8 published barriers of cleanly laid or reacted contacts on bare 6H-SiC, it was 0.39 eV off (root mean square), and 0.18 eV too high on average. Seven more, on oxygen-covered 3C-SiC, were 0.71 eV too low. Over all 15, the difference between two contacts was 0.51 eV off, which is worse than the 0.41 eV of predicting none, and had the right sign in only 12 of 23 pairs that differ by 0.2 eV or more. Most compounds, and interface energies, are unchecked. The calculated gaps are 0.11 to 0.14 eV under the measured ones in Hara's thesis (Kyoto University). So these values are this method's, and aren't known to be a real contact's.", "properties": {}}, "notes": ["with one cell, the barrier is that of the arrangement found, and another search could give a different one", "every interface is clean and at 0 K; the search lets the outer 3 to 4 Å of each crystal mix, which for a reactive metal can take up most or all of the contact, as that may be only 11 Å thick", "the search is short and can miss the lowest arrangement, and the barriers have no image lowering or band bending", "the k-mesh is shifted to leave out the zone's centre, so states at a band's very edge aren't sampled; a negative barrier means that the Fermi level lies in the band, and its size is rough", "VASP supplied the band edges' small steps from the k-mesh to the true extrema, and the spin–orbit shift"], "caution": "Some of these results are doubtful; see the notes after them.", "electron_barrier_eV": 0.29, "hole_barrier_eV": 1.93, "hse06_band_gap_eV": 2.22, "interface_energy_J_per_m2": 1.91, "interface_energy_with_no_reservoir_J_per_m2": 2.55, "values_are": "means over the cells", "cells_without_a_result": 0, "barrier_standard_error_eV": 0.37, "barrier_standard_error_is": "from the difference between a cell's two interfaces", "chemical_potentials_against_the_elements_eV": {"Si": -0.36, "C": -0.36, "Ru": 0.0}, "cells": [{"contact_face": "(10-11)", "contact_strains_percent": [6.2, -4.1], "area_angstrom2": 26.8, "formula": "C24Ru29Si30", "electron_barrier_eV": 0.29, "hole_barrier_eV": 1.93, "interface_energy_J_per_m2": 1.91, "rough_electron_barriers_at_the_semiconductors_upper_and_lower_faces_from_the_field_in_its_middle_eV": [-0.08, 0.65], "k_mesh": [6, 6, 1], "largest_force_eV_per_angstrom": 0.109, "relaxation_settled": true, "thickest_mixed_layer_angstrom": 0.5, "contact_atoms": 29, "contact_atoms_over_3.6_angstrom_from_the_semiconductors": 18, "structure_from_the_learned_potential": {"lattice_angstrom": [[3.079, 4.354, 0.0], [-3.079, 4.354, 0.0], [-0.853, -1.824, 36.456]], "species": ["Ru", "Ru", "Ru", "Ru", "Ru", "Ru", "Ru", "Ru", "Si", "Si", "Si", "Si", "C", "C", "Si", "C", "Si", "Si", "C", "Si", "C", "C", "Si", "Si", "C", "Si", "C", "Si", "C", "Si", "C", "Si", "C", "Si", "C", "Si", "C", "Si", "C", "Si", "C", "Si", "C", "Si", "C", "Si", "C", "Si", "C", "Si", "C", "Si", "C", "Si", "C", "Si", "Si", "C", "C", "Si", "Ru", "Si", "Si", "Ru", "Ru", "Ru", "Ru", "Ru", "Ru", "Ru", "Ru", "Ru", "Ru", "Ru", "Ru", "Ru", "Ru", "Ru", "Ru", "Ru", "Ru", "Ru", "Ru"], "cartesian_positions_angstrom": [[-0.864, 5.876, -15.756], [-2.422, 3.655, -15.54], [1.724, 5.553, -15.473], [0.113, 3.302, -15.412], [1.795, 3.886, -13.646], [0.736, 1.253, -13.671], [0.259, 6.143, -13.368], [-0.377, 3.42, -12.427], [0.455, 8.04, -12.018], [1.852, 5.693, -11.812], [-1.558, 6.446, -11.63], [-0.06, 4.308, -10.138], [1.534, 5.335, -10.003], [-1.518, 5.529, -9.966], [-3.033, 4.387, -9.861], [-0.026, 3.264, -8.52], [1.544, 6.498, -8.505], [1.538, 2.219, -8.446], [0.031, 7.601, -8.414], [-0.011, 4.354, -6.957], [1.541, 5.427, -6.945], [-1.539, 5.458, -6.924], [0.012, 0.005, -6.898], [-1.539, 6.536, -5.382], [0.004, 7.616, -5.377], [-1.539, 2.171, -5.396], [-0.004, 3.267, -5.404], [-3.079, 4.354, -3.848], [-1.539, 5.442, -3.848], [0.0, 4.354, -3.848], [1.539, 5.442, -3.848], [-1.539, 6.531, -2.309], [0.0, 7.619, -2.309], [-1.539, 2.177, -2.309], [0.0, 3.265, -2.309], [-3.079, 4.354, -0.77], [-1.539, 5.442, -0.77], [0.0, 4.354, -0.77], [1.539, 5.442, -0.77], [-1.539, 6.531, 0.77], [0.0, 7.619, 0.77], [-1.539, 2.177, 0.77], [0.0, 3.265, 0.77], [-3.079, 4.354, 2.309], [-1.539, 5.442, 2.309], [0.0, 4.354, 2.309], [1.539, 5.442, 2.309], [-1.539, 6.531, 3.848], [0.0, 7.619, 3.848], [-1.539, 2.177, 3.848], [0.0, 3.265, 3.848], [-3.083, 4.339, 5.421], [-1.544, 5.417, 5.396], [0.001, 4.352, 5.388], [1.546, 5.429, 5.353], [-1.554, 2.217, 6.791], [-1.526, 6.5, 6.9], [0.01, 7.576, 6.974], [0.098, 3.351, 6.974], [0.677, 4.453, 8.54], [-0.377, 1.913, 8.674], [0.114, 8.157, 8.856], [-1.3, 5.645, 9.182], [0.587, 5.889, 10.532], [-1.132, 3.71, 10.512], [1.474, 3.284, 10.493], [-0.011, 1.062, 11.062], [0.337, 7.625, 12.53], [-1.116, 5.481, 12.617], [1.389, 4.99, 12.9], [-0.149, 2.891, 12.909], [0.22, 0.789, 14.606], [1.763, 2.958, 14.64], [1.248, 6.871, 14.915], [-0.309, 4.706, 14.961], [0.073, 2.615, 16.681], [1.626, 4.801, 16.65], [-1.983, 4.353, 16.962], [-0.436, 6.544, 16.996], [-0.062, 4.468, 18.651], [-1.607, 2.292, 18.734], [0.996, 1.843, 19.081], [2.49, 4.068, 19.013]]}, "structure_relaxed_in_r2scan": {"lattice_angstrom": [[3.079, 4.354, 0.0], [-3.079, 4.354, 0.0], [-0.821, -1.871, 36.45]], "species": ["Ru", "Ru", "Ru", "Ru", "Ru", "Ru", "Ru", "Ru", "Si", "Si", "Si", "Si", "C", "C", "Si", "C", "Si", "Si", "C", "Si", "C", "C", "Si", "Si", "C", "Si", "C", "Si", "C", "Si", "C", "Si", "C", "Si", "C", "Si", "C", "Si", "C", "Si", "C", "Si", "C", "Si", "C", "Si", "C", "Si", "C", "Si", "C", "Si", "C", "Si", "C", "Si", "Si", "C", "C", "Si", "Ru", "Si", "Si", "Ru", "Ru", "Ru", "Ru", "Ru", "Ru", "Ru", "Ru", "Ru", "Ru", "Ru", "Ru", "Ru", "Ru", "Ru", "Ru", "Ru", "Ru", "Ru", "Ru"], "cartesian_positions_angstrom": [[-0.909, 5.944, -15.763], [-2.441, 3.671, -15.563], [1.714, 5.573, -15.462], [0.081, 3.345, -15.417], [1.809, 3.879, -13.673], [0.714, 1.232, -13.642], [0.246, 6.137, -13.368], [-0.365, 3.421, -12.441], [0.449, 8.023, -12.006], [1.823, 5.704, -11.795], [-1.566, 6.413, -11.63], [-0.046, 4.292, -10.143], [1.545, 5.332, -9.987], [-1.504, 5.519, -9.962], [-3.025, 4.378, -9.862], [-0.017, 3.258, -8.512], [1.552, 6.498, -8.497], [1.548, 2.217, -8.448], [0.04, 7.599, -8.405], [-0.006, 4.352, -6.961], [1.545, 5.424, -6.938], [-1.534, 5.456, -6.92], [0.017, 0.004, -6.9], [-1.537, 6.536, -5.387], [0.006, 7.617, -5.372], [-1.537, 2.171, -5.399], [-0.001, 3.267, -5.398], [-3.079, 4.354, -3.848], [-1.539, 5.442, -3.848], [0.0, 4.354, -3.848], [1.539, 5.442, -3.848], [-1.539, 6.531, -2.309], [0.0, 7.619, -2.309], [-1.539, 2.177, -2.309], [0.0, 3.265, -2.309], [-3.079, 4.354, -0.77], [-1.539, 5.442, -0.77], [0.0, 4.354, -0.77], [1.539, 5.442, -0.77], [-1.539, 6.531, 0.77], [0.0, 7.619, 0.77], [-1.539, 2.177, 0.77], [0.0, 3.265, 0.77], [-3.079, 4.354, 2.309], [-1.539, 5.442, 2.309], [0.0, 4.354, 2.309], [1.539, 5.442, 2.309], [-1.539, 6.531, 3.848], [0.0, 7.619, 3.848], [-1.539, 2.177, 3.848], [0.0, 3.265, 3.848], [-3.079, 4.347, 5.426], [-1.542, 5.423, 5.388], [0.006, 4.359, 5.394], [1.55, 5.437, 5.347], [-1.553, 2.215, 6.801], [-1.52, 6.498, 6.912], [0.014, 7.584, 6.968], [0.111, 3.365, 6.988], [0.684, 4.473, 8.565], [-0.398, 1.877, 8.66], [0.108, 8.15, 8.872], [-1.307, 5.642, 9.177], [0.576, 5.888, 10.554], [-1.147, 3.718, 10.507], [1.459, 3.28, 10.511], [-0.037, 1.032, 11.051], [0.347, 7.611, 12.525], [-1.13, 5.477, 12.603], [1.384, 4.951, 12.902], [-0.158, 2.859, 12.914], [0.204, 0.786, 14.604], [1.773, 2.927, 14.629], [1.242, 6.88, 14.923], [-0.318, 4.692, 14.949], [0.082, 2.603, 16.668], [1.623, 4.808, 16.634], [-1.987, 4.345, 16.956], [-0.438, 6.538, 16.996], [-0.068, 4.473, 18.646], [-1.587, 2.293, 18.726], [0.999, 1.84, 19.09], [2.469, 4.083, 18.986]]}}], "notes_on_the_results": {"notes": ["at electron barriers under 0.02 eV the Fermi level is inside r²SCAN's own conduction band, whose electrons may hold the barrier up", "the search could add or remove atoms at the chemical potentials given, as if from a reservoir, and the interface energy includes what that gained; had the two crystals been their only source, with pure elements left over, the same cells would give 2.55 J/m², or less if those elements reacted in turn"]}, "run_times": ["structure search with the learned potential PET-MAD, 3 runs (83 to 198 atoms): 346 to 1,033 s each on 16 vCPUs (AMD EPYC, Intel Xeon).", "r²SCAN relaxation in our DFT code (83 atoms): 90 s on 16 vCPUs (AMD EPYC).", "r²SCAN single point in our DFT code (83 atoms): 291 s on 16 vCPUs (AMD EPYC)."]}